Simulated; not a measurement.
{"formula": "HfNb3B4", "space_group": "Pmm2", "property": "relaxed structure and formation energy", "method": {"name": "r²SCAN", "program": "dft", "known_error": "On alloys and other crystals with few anions or none in our tests, it missed measured formation enthalpies by 0.05 eV per atom and volumes by 1.5% on average. Its competing phases and elements may have used one too. Put on one zero, their energies agreed within 0.13 meV per atom in nine of ten, but about one magnetic run in fifty ended in another state."}, "notes": ["A learned potential took the relaxation's first steps, and DFT finished it. No distortion of lower symmetry was looked for, except any that an order of spins or orbitals brings, so the crystal may be unstable against one.", "The values with spin–orbit coupling rest on a further run, with no atom moved. All the others leave it out.", "The hull is built from a list of measured and predicted phases of these elements, in the same method. Most of those were relaxed by a learned potential and then loosely by DFT, which in a few left the potential's cell as it was.", "In our tests the cohesive energies of 22 transition metals missed by 0.4 eV per atom on average, and a compound carries its elements' errors in proportion.", "The states at the Fermi level are averaged over about 0.1 eV.", "A label such as Nb1 counts that element's sites, in the structure's order.", "The formation energy is relative to hcp Hf, bcc Nb and α-rhombohedral B.", "Our list of phases has no other structure of this formula, so none was compared."], "structure": {"cell": {"a": 3.176, "b": 3.329, "c": 8.894}, "sites": [["Hf", "1a", 0, 0, 0], ["Nb", "1b", 0, 0.5, 0.5015], ["Nb", "1c", 0.5, 0, 0.2952], ["Nb", "1d", 0.5, 0.5, 0.786], ["B", "1a", 0, 0, 0.7017], ["B", "1b", 0, 0.5, 0.2094], ["B", "1c", 0.5, 0, 0.5876], ["B", "1d", 0.5, 0.5, 0.0986]], "relaxed_in": "r²SCAN", "before_relaxation": {"source": "a guess, made by putting other elements into another crystal's structure, and relaxing or resizing it with learned potentials", "space_group": "Pmm2", "cell": {"a": 3.186, "b": 3.341, "c": 8.862}, "sites": [["Hf", "1a", 0, 0, 0], ["Nb", "1b", 0, 0.5, 0.5001], ["Nb", "1c", 0.5, 0, 0.2935], ["Nb", "1d", 0.5, 0.5, 0.7876], ["B", "1a", 0, 0, 0.6987], ["B", "1b", 0, 0.5, 0.2076], ["B", "1c", 0.5, 0, 0.5846], ["B", "1d", 0.5, 0.5, 0.0952]]}}, "values": {"formation_energy_eV_per_atom": -0.841, "energy_above_hull_meV_per_atom": 5, "cohesive_energy_eV_per_atom": 7.14, "band_gap_eV": 0.0, "states_at_fermi_level_per_eV_per_atom": 0.23, "unenhanced_sommerfeld_coefficient_mJ_per_K2_per_mol_of_atoms": 0.55, "density_g_per_cm3": 8.84, "volume_Å3_per_atom": 11.76, "magnetic_order": "none", "formation_energy_with_spin_orbit_eV_per_atom": -0.843, "band_gap_with_spin_orbit_eV": 0.0, "states_at_fermi_level_with_spin_orbit_per_eV_per_atom": 0.23, "dimensions_of_bonding": 3, "is_polar": true, "nearest_neighbours_Å": {"B–B": 1.87, "Nb–B": 2.41, "Hf–B": 2.46}, "neighbours": {"Hf": "7 B (4 at 2.46, 2 at 2.50 and 1 at 2.65 Å), 6 Nb (4 at 2.99 and 2 at 3.07 Å) and 4 Hf (2 at 3.18 and 2 at 3.33 Å)", "Nb1": "7 B (4 at 2.42, 2 at 2.44 and 1 at 2.60 Å) and 10 Nb at 2.94 to 3.33 Å", "Nb2": "7 B (2 at 2.41, 4 at 2.42 and 1 at 2.60 Å), 8 Nb (4 at 2.94, 2 at 3.18 and 2 at 3.33 Å) and 2 Hf at 3.07 Å", "Nb3": "7 B (4 at 2.42, 2 at 2.43 and 1 at 2.78 Å), 4 Hf at 2.99 Å and 6 Nb (2 at 2.99, 2 at 3.18 and 2 at 3.33 Å)", "B1": "2 B at 1.88 Å (115° apart), 6 Nb (4 at 2.42 and 2 at 2.44 Å) and 1 Hf at 2.65 Å", "B2": "2 B at 1.87 Å (116° apart), 5 Nb (4 at 2.42 and 1 at 2.60 Å) and 2 Hf at 2.50 Å", "B3": "2 B at 1.88 Å (115° apart) and 7 Nb (4 at 2.42, 2 at 2.43 and 1 at 2.60 Å)", "B4": "2 B at 1.87 Å (116° apart), 3 Nb (2 at 2.41 and 1 at 2.78 Å) and 4 Hf at 2.46 Å"}, "lowest_mixture_of_other_formulas": [{"formula": "Nb3B2", "space_group": "P4/mbm", "share_of_atoms": 0.625, "formation_energy_eV_per_atom": -0.713, "structure_is_from": "the Materials Project"}, {"formula": "HfB2", "space_group": "P6/mmm", "share_of_atoms": 0.375, "formation_energy_eV_per_atom": -1.07, "structure_is_from": "the Materials Project"}], "energy_above_that_mixture_meV_per_atom": 5}, "notes_on_the_results": {"notes": ["The relaxed crystal is itself among the listed phases, one built by analogy with a form of TiTa₃B₄.", "No lower state came from starting with parallel spins."]}, "run_times": {"relaxation_and_ground_state": ["The learned potential PET-MAD, first guess at the structure, which DFT may not use (8 atoms): 10 s on 4 vCPUs (AMD EPYC).", "r²SCAN single point, 5 runs (8 atoms): from 10 s (336 k-points, light settings) to 22 s (880 k-points) on 4 vCPUs (AMD EPYC), summing to 74 s.", "r²SCAN relaxation, 2 runs (8 atoms): 10 s (384 k-points, 6 steps) and 13 s (880 k-points, 4 steps) on 16 vCPUs (AMD EPYC).", "r²SCAN single point with band energies (8 atoms, 432 k-points, bands at 390 k-points): 15 s on 16 vCPUs (AMD EPYC).", "r²SCAN single point with density of states (8 atoms, 200 k-points, 1,600-point k-mesh for the density of states): 26 s on 4 vCPUs (AMD EPYC).", "r²SCAN+SOC single point with density of states (8 atoms, 200 k-points, 1,600-point k-mesh for the density of states): 29 s on 16 vCPUs (AMD EPYC).", "Together these used 25 vCPU-minutes."]}}